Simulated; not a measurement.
{"formula": "Fe3GaSi2", "space_group": "P6/mmm", "property": "magnetic moments under pressure", "method": {"name": "r²SCAN, from cells of slightly less and more volume with the shape and atoms relaxed, at 0 K", "program": "dft", "known_error": "In our tests of r²SCAN on three strongly magnetic metals, the net moment's fall with pressure was within 12% of the measured one in two of them, but three times too small in YFe₂, and in 29 crystals whose d ln m/d ln V was 1 or more, another meta-GGA found no magnetic order in half, and typically differed by a factor of two in the rest."}, "notes": ["The remaining notes are on the crystal's structure and ground state.", "r²SCAN puts the magnetic metals Cr, Fe and Co too low in energy beside many of their compounds, so one that has been made can seem unstable, most of all where that element is among its competing phases.", "r²SCAN can give a metal moments that are too large, or that the real one lacks, and can choose the wrong order."], "structure": {"cell": {"a": 4.914, "c": 3.874}, "sites": [["Fe", "3f", 0.5, 0, 0], ["Ga", "1a", 0, 0, 0], ["Si", "2d", "1/3", "2/3", 0.5]], "relaxed_in": "r²SCAN", "starting_structure": "a calculated one from the Alexandria database"}, "values": {"log_moment_slope_with_log_volume": 1.44, "hydrostatic_bulk_modulus_GPa": 150}, "ground_state": {"method": "r²SCAN", "program": "dft", "energy_above_hull_meV_per_atom": 15, "magnetic_order": "antiferromagnetic"}, "notes_on_the_results": {"notes": ["With 2% less and more volume (steps of 0.02 in ln V), and the shape and atoms relaxed, in the same magnetic order, the pressure changes by +3.11 and −2.88 GPa, which is a bulk modulus of 150 GPa. Each 1% of volume changes a by 0.33% and c by 0.34%.", "The integral of the spin density's size, which is 1.15 μB per atom, changes by −3.04% when squeezed and by +2.74% when stretched, so d ln m/d ln V is 1.44."]}, "run_times": {"this_property": ["r²SCAN relaxation in a fixed cell, 5 runs (12 atoms, 700 k-points, spin-polarised, 1 step): 9 to 11 s each on 16 vCPUs (AMD EPYC), summing to 48 s."]}}